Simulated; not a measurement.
{"formula": "LiSnAsF6", "space_group": "P3", "property": "electric field gradients and quadrupole couplings", "method": {"name": "r²SCAN+rVV10", "program": "dft", "known_error": "In our tests on 74 crystals, 83 quadrupole couplings of various elements lay typically 10% from the measured ones, and within 25% four times in five, though small ones can be far off."}, "notes": ["The gradients are for atoms at rest. Vzz is the tensor's principal value of largest size. A coupling is the size of eQVzz/h, for the isotope's tabulated quadrupole moment Q (Stone, IAEA, INDC(NDS)-0833, 2021). A site's number counts its element's sites in the structure's order.", "Spin–orbit coupling is left out, which can move the gradients at and beside Sn. In our tests it moved some heavy elements' by next to nothing, and Bi's in Bi₂Se₃ by over half.", "The remaining notes are on the crystal's structure and ground state.", "The gap of a halide in r²SCAN+rVV10 is typically 25 to 35% too narrow, by our tests."], "structure": {"cell": {"a": 5.619, "c": 4.859}, "sites": [["Li", "1a", 0, 0, 0], ["Sn", "1b", "1/3", "2/3", 0.4229], ["As", "1c", "2/3", "1/3", 0.9331], ["F", "3d", 0.0968, 0.7514, 0.1548], ["F", "3d", 0.3716, 0.1482, 0.7232]], "relaxed_in": "r²SCAN+rVV10", "starting_structure": "a calculated one from the Alexandria database"}, "values": {"sites": {"Li": {"Vzz_1e21_V_per_m2": 0.082, "asymmetry": 0.0, "isotope": "7Li", "quadrupole_coupling_size_MHz": 0.079, "highest_NQR_line_MHz": 0.04}, "Sn": {"Vzz_1e21_V_per_m2": -24.6, "asymmetry": 0.0}, "As": {"Vzz_1e21_V_per_m2": -26.0, "asymmetry": 0.0, "Vzz_axis": "along c", "isotope": "75As", "quadrupole_coupling_size_MHz": 195, "highest_NQR_line_MHz": 97.7}, "F1": {"Vzz_1e21_V_per_m2": 6.78, "asymmetry": 0.59}, "F2": {"Vzz_1e21_V_per_m2": 15.3, "asymmetry": 0.01}}}, "ground_state": {"method": "r²SCAN+rVV10", "program": "dft", "energy_above_hull_meV_per_atom": 106, "magnetic_order": "none"}, "notes_on_the_results": {"notes": ["By Löwdin's projections, As's p orbital along the axis of Vzz holds 0.76 electrons, and the two across it 0.48 each on average. These counts move charge from anions to cations, so they compare only between sites with like neighbours, and to about 0.03 electron. In our tests such counts followed large changes of a gradient, but not always those of about 10%."]}, "run_times": {"this_property": ["r²SCAN+rVV10 single point with electric field gradients (9 atoms, 324 k-points): 22 s on 4 vCPUs (Intel Xeon).", "r²SCAN+rVV10 single point (9 atoms, 324 k-points): 32 s on 4 vCPUs (Intel Xeon).", "Together these used 3.6 vCPU-minutes."]}}